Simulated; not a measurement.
{"formula": "Cs8I4Br3", "space_group": "C2/m", "property": "magnetic ground state among collinear orders", "method": {"name": "r²SCAN+rVV10", "program": "dft", "known_error": "On insulators without a U in our tests, it told rightly whether a magnet has a net moment or is an antiferromagnet in 124 of 135, missed measured ordered moments by 0.4 μB on average, and gave an order to 9 of 22 that really have none. Its competing phases and elements may have used any of our builds. Put on one zero, their energies agreed within 0.13 meV per atom in nine of ten, but about one magnetic run in fifty ended in another state."}, "notes": ["The moments are spins alone, and a site's is that within a sphere whose radius is about 0.4 of its atom's shortest bond.", "A label such as Cs1 counts that element's sites, in the structure's order.", "The values leave out spin–orbit coupling."], "caution": "Some of these results are doubtful; see the notes after them.", "structure": {"cell": {"a": 14.968, "b": 14.963, "c": 10.598, "beta": 135.09}, "sites": [["Cs", "4g", 0, 0.2549, 0], ["Cs", "4h", 0, 0.244, 0.5], ["Cs", "4i", 0.2487, 0, 0.509], ["Cs", "4i", 0.2486, 0, 0.9873], ["I", "2a", 0, 0, 0], ["I", "2d", 0, 0.5, 0.5], ["I", "4e", 0.25, 0.25, 0], ["Br", "2c", 0, 0, 0.5], ["Br", "4f", 0.25, 0.25, 0.5]], "relaxed_in": "r²SCAN+rVV10", "starting_structure": "a calculated one from the Alexandria database"}, "values": {"magnetic_order": "antiferromagnetic", "kind_of_order_is_decided_in_this_method": true, "net_moment_μB_per_formula_unit": 0.0, "site_moments_μB": {"Cs1": [0.02, -0.02], "Cs3": [0.02, -0.02], "Cs4": [0.02, -0.02]}, "list_of_orders": [{"order": "spins opposed in none of the Cs3–Cs4 pairs at 5.25 Å, half of the Cs1–Cs3 pairs at 5.39 Å, none of the Cs4–Cs4 pairs at 7.29 Å, none of the Cs3–Cs3 pairs at 7.31 Å, none of the Cs4–Cs4 pairs at 7.34 Å, none of the Cs3–Cs3 pairs at 7.35 Å and half of the Cs1–Cs1 pairs at 7.48 Å", "energy_meV_per_magnetic_atom": -2.5}, {"order": "spins opposed in all of the Cs3–Cs4 pairs at 5.25 Å, half of the Cs1–Cs3 pairs at 5.39 Å, all of the Cs4–Cs4 pairs at 7.29 Å, all of the Cs3–Cs3 pairs at 7.31 Å, none of the Cs4–Cs4 pairs at 7.34 Å, none of the Cs3–Cs3 pairs at 7.35 Å and half of the Cs1–Cs1 pairs at 7.48 Å", "energy_meV_per_magnetic_atom": -2.2}, {"order": "the ground state's order (spins opposed in all of the Cs3–Cs4 pairs at 5.25 Å, none of the Cs1–Cs3 pairs at 5.39 Å, all of the Cs4–Cs4 pairs at 7.29 Å, all of the Cs3–Cs3 pairs at 7.31 Å, none of the Cs4–Cs4 pairs at 7.34 Å, none of the Cs3–Cs3 pairs at 7.35 Å and half of the Cs1–Cs1 pairs at 7.48 Å)", "energy_meV_per_magnetic_atom": -1.7}, {"order": "parallel spins", "energy_meV_per_magnetic_atom": 0}]}, "ground_state": {"method": "r²SCAN+rVV10", "program": "dft", "energy_above_hull_meV_per_atom": 61}, "notes_on_the_results": {"notes": ["By their coarse meshes of k-points, the list's energies can be several meV off.", "Spins are parallel out to 5.19 Å, and opposed in all of the Cs3–Cs4 pairs at 5.25 Å and in none at 5.31 Å. Each spin is spread over several atoms or lies between them. The spin density's absolute value adds up to 0.97 μB per formula unit, and the moments within atomic spheres, without their signs, to 0.12. The state that counts as parallel spins has a net moment of 1.00 μB per formula unit.", "This is the lowest state found from 21 collinear starts. The list's distances and energies, per magnetic atom, are from rougher runs with fewer k-points, on the structure relaxed from parallel spins. With the full k-points, and relaxed only where that promised a gain, this state lies 0.8 meV per magnetic atom below parallel spins. Relaxing this order promised next to no gain, so its structure is the one to which the parallel start relaxed. Most of the moment lies outside the spheres of the atoms that count as magnetic, so these energies aren't couplings between those atoms' spins. The list leaves out the starts that lost their opposed spins, or that were compared only on other k-points, and some higher states. On the structure relaxed from parallel spins, this order lies 0.8 meV per magnetic atom below them with the full k-points, and 0.8 below them with a finer mesh. The atoms that count as magnetic here are 3/4 of the Cs."]}}